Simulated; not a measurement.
{"formula": "Ti3CAsN", "space_group": "P-3m1", "property": "electric field gradients and quadrupole couplings", "method": {"name": "r²SCAN", "program": "dft", "known_error": "In our tests on 74 crystals, 83 quadrupole couplings of various elements lay typically 10% from the measured ones, and within 25% four times in five, though small ones can be far off."}, "notes": ["The gradients are for atoms at rest. Vzz is the tensor's principal value of largest size. A coupling is the size of eQVzz/h, for the isotope's tabulated quadrupole moment Q (Stone, IAEA, INDC(NDS)-0833, 2021). A site's number counts its element's sites in the structure's order."], "caution": "Some of these results are doubtful; see the notes after them.", "structure": {"cell": {"a": 3.151, "c": 16.637}, "sites": [["Ti", "1a", 0, 0, 0], ["Ti", "1b", 0, 0, 0.5], ["Ti", "2d", "1/3", "2/3", 0.1351], ["Ti", "2d", "1/3", "2/3", 0.359], ["C", "2d", "1/3", "2/3", 0.5762], ["As", "2c", 0, 0, 0.2456], ["N", "2d", "1/3", "2/3", 0.9271]], "relaxed_in": "r²SCAN", "starting_structure": "a calculated one from the Open Quantum Materials Database"}, "values": {"sites": {"Ti1": {"Vzz_1e21_V_per_m2": 0.84, "asymmetry": 0.0, "isotope": "49Ti", "quadrupole_coupling_size_MHz": 5.01, "highest_NQR_line_MHz": 1.07}, "Ti2": {"Vzz_1e21_V_per_m2": -0.28, "asymmetry": 0.0, "isotope": "49Ti", "quadrupole_coupling_size_MHz": 1.66, "highest_NQR_line_MHz": 0.355}, "Ti3": {"Vzz_1e21_V_per_m2": 0.63, "asymmetry": 0.0, "isotope": "49Ti", "quadrupole_coupling_size_MHz": 3.76, "highest_NQR_line_MHz": 0.806}, "Ti4": {"Vzz_1e21_V_per_m2": 1.17, "asymmetry": 0.0, "isotope": "49Ti", "quadrupole_coupling_size_MHz": 7.0, "highest_NQR_line_MHz": 1.5}, "C": {"Vzz_1e21_V_per_m2": 0.36, "asymmetry": 0.0}, "As": {"Vzz_1e21_V_per_m2": -9.71, "asymmetry": 0.0, "Vzz_axis": "along c", "isotope": "75As", "quadrupole_coupling_size_MHz": 73.0, "highest_NQR_line_MHz": 36.5}, "N": {"Vzz_1e21_V_per_m2": 0.03}}}, "ground_state": {"method": "r²SCAN", "program": "dft", "energy_above_hull_meV_per_atom": 67, "magnetic_order": "none"}, "notes_on_the_results": {"notes": ["By Löwdin's projections, As's p orbital along the axis of Vzz holds 1.38 electrons, and the two across it 1.22 each on average. These counts move charge from anions to cations, so they compare only between sites with like neighbours, and to about 0.03 electron. In our tests an imbalance of under 0.2 electron followed the gradient poorly.", "At Ti1, Ti2, Ti3, Ti4, C and N, a coarser mesh of k-points may change the gradient by up to a quarter, or by 0.04 × 10²¹ V/m² where it is small.", "At N the asymmetry comes out as 0.00, and 14N's coupling and highest NQR line as 0.016 and 0.012 MHz. Only Vzz is given as a value, and it shows only that the gradient is near zero, since in a metal so small a one may be mostly the k-mesh's noise."]}, "run_times": {"this_property": ["r²SCAN single point with electric field gradients (12 atoms, 1,600 k-points): 10 s on 16 vCPUs (AMD EPYC).", "r²SCAN single point with electric field gradients (12 atoms, 729 k-points): 21 s on 4 vCPUs (AMD EPYC).", "r²SCAN single point (12 atoms, 729 k-points): 27 s on 4 vCPUs (AMD EPYC).", "Together these used 5.9 vCPU-minutes."]}}